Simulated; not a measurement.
{"formula": "Ag3FeF8", "space_group": "P1", "property": "surface energy and band edges", "of": {"face": "(1 0 0)", "terminations": ["4 F, with Ag2Fe at 1.03 Å beneath it as cut", "Ag, with F at 1.13 Å beneath it as cut"]}, "method": {"name": "r²SCAN on a slab, with HSE06 for the band edges that are marked so", "program": "dft", "known_error": "Magnets with a gap are untested, and on ten faces of other crystals ionisation energies were on average 0.8 eV too low in r²SCAN and 0.4 eV off in HSE06, and up to 1.7 and 1.1 too low."}, "notes": ["The slab was started in the crystal's magnetic order, and no other was tried at the face.", "The band edges given are the crystal's own.", "The surface stress is rough: in our test on one face of a metal, it went from 0.8 to 1.9 N/m with the mesh and the thickness.", "The moments are sizes, for each element's outermost atoms, however deep those lie. Each is within a sphere whose radius is about 0.4 of its atom's shortest bond, so a change in that bond at the face changes the value by that alone.", "The cut breaks 5.0 Ag–F (2.17 Å) bonds per nm², besides 2.5 Ag–F (2.74 Å) contacts, for the two new faces together.", "The slab's two sides differ, so its energy and stress are their means, and any pair of numbers is in the order of the terminations.", "The slab's atoms weren't shaken in DFT, so any distortion that orders the orbitals at the face may have been missed. In our tests with a U on six faces whose ions have a choice of orbitals, shaking lowered two surface energies, by 12 and 23%.", "The slab is bare and stoichiometric. A learned potential (PET-OMat) chose its cut and starting positions, from which r²SCAN relaxed it, with its middle held. A reconstruction may have been missed.", "The remaining notes are on the crystal's structure and ground state.", "r²SCAN can choose the wrong magnetic order, or give one to a crystal that really has none."], "caution": "Some of these results are doubtful; see the notes after them.", "structure": {"cell": {"a": 5.508, "b": 6.034, "c": 6.609, "alpha": 88.93, "beta": 88.43, "gamma": 63.89}, "sites": [["Ag", "1a", 0, 0, 0], ["Ag", "1a", 0.0024, 0.5044, 0.7447], ["Ag", "1a", 0.4949, 0.5018, 0.2491], ["Fe", "1a", 0.9905, 0.0214, 0.4943], ["F", "1a", 0.1888, 0.6559, 0.4877], ["F", "1a", 0.2032, 0.6115, 0.0091], ["F", "1a", 0.2167, 0.0052, 0.2579], ["F", "1a", 0.2172, 0.0712, 0.6793], ["F", "1a", 0.7239, 0.0381, 0.3154], ["F", "1a", 0.7914, 0.3911, 0.0032], ["F", "1a", 0.7939, 0.3891, 0.4861], ["F", "1a", 0.806, 0.9674, 0.7352]], "relaxed_in": "r²SCAN", "starting_structure": "a calculated one from the Alexandria database", "slab": {"atoms": 120, "thickness_A": 24.7, "surface_cell": {"a": 6.61, "b": 12.07, "gamma": 88.9}}}, "values": {"mean_surface_energy_J_per_m2": 0.15, "ionisation_energy_eV": [8.35, 7.04], "electron_affinity_eV": [8.22, 6.91], "ionisation_energy_hse06_eV": [9.08, 8.17], "electron_affinity_hse06_eV": [8.16, 7.25], "work_function_eV": [8.33, 7.02], "mean_tensile_surface_stress_averaged_over_directions_N_per_m": -0.3, "outer_atoms_move_out_from_slab_middle_A": [{"F": {"least": -0.35, "greatest": -0.05}}, {"Ag": -1.32}], "moment_within_spheres_of_topmost_atoms_μB": [{"Ag": 0.51, "Fe": 3.87}, {"Ag": 0.02, "Fe": 3.95}], "their_moment_within_spheres_in_the_crystal_μB": [{"Ag": {"least": 0.05, "greatest": 0.54}, "Fe": 3.93}, {"Ag": 0.43, "Fe": 3.93}]}, "ground_state": {"method": "r²SCAN", "program": "dft", "energy_above_hull_meV_per_atom": 71, "magnetic_order": "antiferromagnetic", "kind_of_order_is_decided_in_this_method": false}, "notes_on_the_results": {"notes": ["Relaxing moves Ag atoms by up to 1.8 Å, so the values are of a face that has rearranged, and may no longer end as it was cut.", "The slab has next to no gap. That may be because its faces have states of their own or charge passes between them, but also because its d or f electrons have filled other orbitals than in the crystal, so all its values are doubtful.", "HSE06 was run on a mesh that is coarse for a slab with no gap, so its band edges are less sure.", "HSE06 changes the step in potential across the face by 0.6 eV, far more than usual, so its band edges are less sure.", "In r²SCAN+U (U = 2.5 eV on Fe) the crystal has a gap of 0.12 eV. Here it's relaxed and cut without the U, which our slabs keep only for closed shells, or for magnets with a clear gap. The slab's d or f electrons may still have settled in other orbitals than the crystal's, which isn't checked directly.", "Another cut of this face gives 0.18 J/m², as the mean of its two sides.", "The remaining notes are on the crystal's structure and ground state.", "The crystal's relaxation began in space group C222 with 12 atoms in the primitive cell, and didn't keep that symmetry.", "The magnetic order is undecided, since the lowest states are too close to rank with confidence.", "Without a U, the gap in r²SCAN of a compound with moments on an open d shell can be several times too narrow."]}, "run_times": {"this_property": ["The learned potential PET-OMat, first guess at the structure, which DFT may not use (24 atoms): 10 s on 4 vCPUs (Intel Xeon).", "The learned potential PET-OMat, screening and relaxations of candidate slabs, 4 runs: from 1.8 min (at most 96 atoms, 1 face) to 7.2 min (at most 96 atoms, 14 faces) on 16 vCPUs (AMD EPYC), summing to 15 min.", "r²SCAN single point, 31 runs (spin-polarised): from 39 s (24 atoms, 105 k-points) to 10 min (72 atoms, 81 k-points, cell with vacuum) on 16 vCPUs, summing to 2.3 h.", "r²SCAN single point, 4 runs (120 atoms, 45 k-points, spin-polarised, cell with vacuum): 11 to 18 min each on 32 vCPUs, summing to 54 min.", "r²SCAN relaxation in a fixed cell, 15 runs (spin-polarised, cell with vacuum): from 81 s (48 atoms, 8 k-points, 6 steps) to 10 min (72 atoms, 24 k-points, 8 steps) on 16 vCPUs, summing to 75 min.", "r²SCAN relaxation in a fixed cell, 2 runs (120 atoms, 18 k-points, spin-polarised, cell with vacuum): 11 min (7 steps) and 15 min (5 steps) on 32 vCPUs (Intel Xeon).", "HSE06 single point with band energies, 2 runs (24 atoms, 24 k-points, bands at 5 k-points, spin-polarised): 95 s to 1.8 min each on 16 vCPUs (AMD EPYC).", "PBEsol+U single point, 2 runs (24 atoms, 8 k-points, spin-polarised): 11 to 16 s each on 4 vCPUs.", "PBEsol+U search for the lowest filling of the orbitals (24 atoms, 8 k-points, spin-polarised, light settings): 64 s on 4 vCPUs (AMD EPYC).", "r²SCAN single point with band energies, 3 runs (spin-polarised): from 14 s (24 atoms, 24 k-points, bands at 1 k-point) to 25 min (144 atoms, 15 k-points, bands at 17 k-points, cell with vacuum) on 16 vCPUs, summing to 25 min.", "r²SCAN single point with band energies, 2 runs (120 atoms, 45 k-points, bands at 17 k-points, spin-polarised, cell with vacuum): 9.8 to 15 min each on 32 vCPUs.", "HSE06 single point, 5 runs (spin-polarised, cell with vacuum): from 8.6 min (48 atoms, 8 k-points) to 20 min (72 atoms, 8 k-points) on 16 vCPUs (AMD EPYC), summing to 73 min.", "Together these used 144 vCPU-hours.", "These runs were for 6 cuts of its faces together."]}}